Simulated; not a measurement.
{"formula": "Cs2KCuF6", "space_group": "Fm-3m", "property": "electronic permittivity and Born charges", "method": {"name": "HSE06 perturbation theory, with the ions held, on the structure from r²SCAN, in its magnetic order and averaged over that order's domains", "program": "dft", "known_error": "In our tests of HSE06 on 15 magnetic insulators, beside four in which it gave no value or didn't finish, the electronic permittivity was typically 6% from the measured one, and no crystal's mean error was much over 10%, except in two compounds of Eu, whose values were 20 and 51% too high."}, "notes": ["The indices and the reflectance, at normal incidence, hold well below the gap and above the vibrations, and the polarisability is by Clausius and Mossotti's relation.", "Tensors have x along a and y in the plane of a and b, and a Born tensor is that of the atom at its site's listed position, with a row for each direction of the field.", "The structure's stability wasn't tested in HSE06.", "The remaining notes are on the crystal's structure and ground state.", "r²SCAN can choose the wrong magnetic order, or give one to a crystal that really has none."], "caution": "The crystal's structure or ground state is in some doubt; see the notes after the results.", "values": {"electronic_permittivity": 2.44, "refractive_index": 1.56, "principal_refractive_indices": [1.562, 1.562, 1.562], "birefringence": 0.0, "reflectance_below_the_gap": 0.048, "electronic_polarisability_Å3_per_formula_unit": 13.9, "electronic_permittivity_tensor": [[2.44, 0, 0], [0, 2.44, 0], [0, 0, 2.44]], "born_charges_e": [{"site": "Cs", "mean": 1.34}, {"site": "K", "mean": 1.38}, {"site": "Cu", "mean": 2.45}, {"site": "F", "mean": -1.09, "tensor": [[-1.61, 0, 0], [0, -0.82, 0], [0, 0, -0.82]]}]}, "structure": {"cell": {"a": 8.947}, "sites": [["Cs", "8c", 0.25, 0.25, 0.25], ["K", "4a", 0, 0, 0], ["Cu", "4b", 0.5, 0.5, 0.5], ["F", "24e", 0.2874, 0, 0]], "relaxed_in": "r²SCAN", "starting_structure": "a calculated one from the Materials Project"}, "ground_state": {"method": "r²SCAN", "program": "dft", "energy_above_hull_meV_per_atom": 0, "magnetic_order": "antiferromagnetic"}, "notes_on_the_results": {"notes": ["The remaining notes are on the crystal's structure and ground state.", "Without a U, the gap in r²SCAN of a compound with moments on an open d shell can be several times too narrow."]}, "run_times": {"this_property": ["HSE06 single point (20 atoms, 16 k-points, spin-polarised): 30 s on 16 vCPUs (AMD EPYC).", "HSE06 DFPT permittivity and Born charges with their ground state (20 atoms, 16 k-points, further k-points of its own for the field's response, spin-polarised): 2.3 min on 32 vCPUs (AMD EPYC).", "Together these used 81 vCPU-minutes."]}}